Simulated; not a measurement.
{"formula": "Sr8PtCu2", "space_group": "C2/m", "property": "electric field gradients and quadrupole couplings", "method": {"name": "r²SCAN+rVV10", "program": "our DFT code", "known_error": "In our tests on 74 crystals, 83 quadrupole couplings of various elements lay typically 10% from the measured ones, and within 25% four times in five, though small ones can be far off."}, "notes": ["The gradients are for atoms at rest. Vzz is the tensor's principal value of largest size. A coupling is the size of eQVzz/h, for the isotope's tabulated quadrupole moment Q (Stone, IAEA, INDC(NDS)-0833, 2021). A site's number counts its element's sites in the structure's order. The gradients are calculated with harder PAW data than usual, which can change the gradients at elements other than Pt by about a tenth.", "Spin–orbit coupling is left out, which can move the gradients at and beside Pt. In our tests it moved some heavy elements' by next to nothing, and Bi's in Bi₂Se₃ by over half.", "The gradient at Pt is what is left of large parts that cancel. In our repeats of gradients over 0.3 × 10²¹ V/m² that passed our other checks, our DFT code's and VASP's sizes differed by over a quarter at 3 of 36 sites of Pd and 12 of 55 of Pt."], "caution": "Some of these results are doubtful; see the notes after them.", "values": {"sites": {"Sr1": {"Vzz_1e21_V_per_m2": -2.3, "asymmetry": 0.78, "isotope": "87Sr", "quadrupole_coupling_size_MHz": 17.0, "highest_NQR_line_MHz": 2.68}, "Sr2": {"Vzz_1e21_V_per_m2": 2.56, "asymmetry": 0.9, "isotope": "87Sr", "quadrupole_coupling_size_MHz": 18.9, "highest_NQR_line_MHz": 2.92}, "Sr3": {"Vzz_1e21_V_per_m2": 3.33, "asymmetry": 0.68, "isotope": "87Sr", "quadrupole_coupling_size_MHz": 24.5, "highest_NQR_line_MHz": 3.93}, "Cu": {"Vzz_1e21_V_per_m2": 2.62, "asymmetry": 1.0, "isotope": "63Cu", "quadrupole_coupling_size_MHz": 13.9, "highest_NQR_line_MHz": 8.05}}}, "structure": {"cell": {"a": 14.289, "b": 8.103, "c": 8.102, "beta": 90.73}, "sites": [["Sr", "4i", 0.1986, 0, 0.1193], ["Sr", "4i", 0.2862, 0, 0.6073], ["Sr", "8j", 0.0388, 0.2477, 0.7468], ["Pt", "2a", 0, 0, 0], ["Cu", "4i", 0.0817, 0, 0.4604]], "relaxed_in": "r²SCAN+rVV10", "starting_structure": "a calculated one from the Alexandria database"}, "ground_state": {"method": "r²SCAN+rVV10", "program": "our DFT code", "energy_above_hull_meV_per_atom": 86, "magnetic_order": "none"}, "notes_on_the_results": {"notes": ["By Löwdin's projections, Pt's d orbitals hold 9.18 electrons, and dxy + dx²−y² − (dxz + dyz)/2 − dz² is +0.01, with z along the axis of Vzz. These counts move charge from anions to cations, so they compare only between sites with like neighbours, and to about 0.03 electron. A positive imbalance makes Vzz more positive, but uneven p orbitals, which aren't counted, often outweigh it.", "At Sr1, Sr2, Sr3 and Cu, a coarser mesh of k-points may change the gradient by up to a quarter, or by 0.04 × 10²¹ V/m² where it is small.", "Where the asymmetry is near 1, Vzz's sign and axis say little."]}, "run_times": {"this_property": ["Our DFT code, r²SCAN+rVV10 single point with electric field gradients, 2 runs (11 atoms, 800 eV cutoff): 56 s (200 k-points) and 3.3 min (432 k-points) on 16 vCPUs.", "Our DFT code, r²SCAN+rVV10 single point (11 atoms, 200 k-points): 20 s on 16 vCPUs (AMD EPYC).", "Together these used 73 vCPU-minutes."]}}